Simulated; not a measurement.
{"formula": "Li4Ni5O10", "space_group": "P-1", "property": "electric field gradients and quadrupole couplings", "method": {"name": "r²SCAN+U (U = 2.4 eV on Ni)", "program": "our DFT code", "known_error": "In our tests on 74 crystals, none a known magnet or with a U, 83 quadrupole couplings lay typically 10% from the measured ones, but small ones can be far off, and in four salts with nearly degenerate d orbitals Fe's Mössbauer splittings were mostly 1.6 to 3 times too large."}, "notes": ["The gradients are for atoms at rest. Vzz is the tensor's principal value of largest size. A coupling is the size of eQVzz/h, for the isotope's tabulated quadrupole moment Q (Stone, IAEA, INDC(NDS)-0833, 2021). A site's number counts its element's sites in the structure's order.", "The gradients are those of the magnetic state, whose order, uneven filling of the orbitals or slight distortion can give a site a gradient or an asymmetry that the structure's symmetry forbids. Where it makes a site's atoms differ, the largest is given. An NQR line leaves out the hyperfine field of that order, which would split it.", "The remaining notes are on the crystal's structure and ground state.", "In our tests on oxides of divalent Mn or Ni, the gap in r²SCAN with a U was mostly too narrow, by up to 1.8 eV.", "r²SCAN+U can choose the wrong magnetic order, or give one to a crystal that really has none."], "caution": "Some of these results are doubtful; see the notes after them.", "values": {"sites": {"Li1": {"Vzz_1e21_V_per_m2": -0.063, "asymmetry": 0.87, "Vzz_axis": "towards a neighbouring O", "isotope": "7Li", "quadrupole_coupling_size_MHz": 0.061, "highest_NQR_line_MHz": 0.034}, "Li2": {"Vzz_1e21_V_per_m2": 0.086, "asymmetry": 0.66, "Vzz_axis": "towards a neighbouring O", "isotope": "7Li", "quadrupole_coupling_size_MHz": 0.083, "highest_NQR_line_MHz": 0.044}, "Ni1": {"Vzz_1e21_V_per_m2": 4.42, "asymmetry": 0.33, "isotope": "61Ni", "quadrupole_coupling_size_MHz": 17.3, "highest_NQR_line_MHz": 8.82}, "Ni2": {"Vzz_1e21_V_per_m2": -5.83, "asymmetry": 0.31, "isotope": "61Ni", "quadrupole_coupling_size_MHz": 22.8, "highest_NQR_line_MHz": 11.6}, "Ni3": {"Vzz_1e21_V_per_m2": 1.42, "asymmetry": 0.45, "isotope": "61Ni", "quadrupole_coupling_size_MHz": 5.55, "highest_NQR_line_MHz": 2.87}, "O1": {"Vzz_1e21_V_per_m2": -7.13, "asymmetry": 0.85, "isotope": "17O", "quadrupole_coupling_size_MHz": 4.41, "highest_NQR_line_MHz": 1.2}, "O2": {"Vzz_1e21_V_per_m2": -7.84, "asymmetry": 0.4, "isotope": "17O", "quadrupole_coupling_size_MHz": 4.85, "highest_NQR_line_MHz": 1.41}, "O3": {"Vzz_1e21_V_per_m2": -8.54, "asymmetry": 0.99, "isotope": "17O", "quadrupole_coupling_size_MHz": 5.29, "highest_NQR_line_MHz": 1.4}, "O4": {"Vzz_1e21_V_per_m2": -9.65, "asymmetry": 0.42, "isotope": "17O", "quadrupole_coupling_size_MHz": 5.98, "highest_NQR_line_MHz": 1.74}, "O5": {"Vzz_1e21_V_per_m2": -7.43, "asymmetry": 0.74, "isotope": "17O", "quadrupole_coupling_size_MHz": 4.6, "highest_NQR_line_MHz": 1.27}}}, "structure": {"cell": {"a": 5.032, "b": 5.768, "c": 6.354, "alpha": 104.72, "beta": 96.67, "gamma": 107.58}, "sites": [["Li", "2i", 0.1966, 0.8853, 0.3903], ["Li", "2i", 0.3996, 0.307, 0.8117], ["Ni", "1a", 0, 0, 0], ["Ni", "2i", 0.2031, 0.4029, 0.3997], ["Ni", "2i", 0.3952, 0.7973, 0.7978], ["O", "2i", 0.1041, 0.9185, 0.7007], ["O", "2i", 0.1241, 0.4662, 0.6839], ["O", "2i", 0.3266, 0.337, 0.1267], ["O", "2i", 0.3327, 0.8745, 0.0913], ["O", "2i", 0.4793, 0.7381, 0.514]], "relaxed_in": "r²SCAN+U (U = 2.4 eV on Ni)", "starting_structure": "a calculated one from the Materials Project"}, "ground_state": {"method": "r²SCAN+U", "program": "our DFT code", "energy_above_hull_meV_per_atom": 17, "magnetic_order": "antiferromagnetic"}, "notes_on_the_results": {"notes": ["The gradient at Ni1, Ni2 and Ni3 is less sure than the known error says. In our repeats of gradients over 0.3 × 10²¹ V/m² that passed our other checks, our DFT code's and VASP's sizes differed by over a quarter at 17 of 48 sites of Ni and 12 of 44 of Ir, against 4% of all others.", "Where the asymmetry is near 1, Vzz's sign and axis say little.", "The remaining notes are on the crystal's structure and ground state.", "The electrons with a U may settle in several states, and this is the lowest that a search found in this cell."]}, "run_times": {"this_property": ["Our DFT code, r²SCAN+U single point with electric field gradients (38 atoms, 126 k-points, spin-polarised): 56 s on 16 vCPUs (AMD EPYC)."]}}